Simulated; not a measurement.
{"formula": "Sn2GeTe3", "space_group": "P-3m1", "property": "Bader charges", "method": {"name": "r²SCAN+rVV10, with Bader's analysis of the density", "program": "our DFT code", "known_error": "In our tests on over 100 crystals, our DFT code's and VASP's mean charges of an element differed by 0.01 e in the median, and by about 0.3 e at most, in perchlorates, where our DFT code's match a calculation with all the electrons."}, "notes": ["Sites are numbered by element in the order of the structure's list, and are given only where an element's atoms differ by 0.05 e or more.", "A Bader charge is not an oxidation state: in a salt it's usually smaller, and in an alloy it also counts how the atoms share the space.", "Our own script averages the atoms' charges, and gives any maximum of the density on a bond between two like atoms of a non-metal or metalloid to those atoms.", "The values leave out spin–orbit coupling.", "The remaining notes are on the crystal's structure and ground state.", "The ground state's two gaps alone don't show whether spin–orbit coupling has inverted the bands."], "caution": "The crystal's structure or ground state is in some doubt; see the notes after the results.", "structure": {"cell": {"a": 4.376, "c": 10.744}, "sites": [["Sn", "2d", "1/3", "2/3", 0.3258], ["Ge", "1a", 0, 0, 0], ["Te", "1b", 0, 0, 0.5], ["Te", "2d", "1/3", "2/3", 0.8475]], "relaxed_in": "r²SCAN+rVV10", "starting_structure": "a calculated one from the Materials Project"}, "values": {"mean_charges_e": {"Sn": 0.68, "Ge": 0.44, "Te": -0.6}, "charges_of_unlike_sites_e": {"Te1": -0.67, "Te2": -0.56}, "mean_basin_volumes_Å3": {"Sn": 25.3, "Ge": 20.9, "Te": 35.6}}, "ground_state": {"method": "r²SCAN+rVV10", "program": "our DFT code", "energy_above_hull_meV_per_atom": 21, "magnetic_order": "none"}, "notes_on_the_results": {"notes": ["The remaining notes are on the crystal's structure and ground state.", "Learned potentials relaxed some other structures of this formula and put them higher, and DFT didn't calculate them, so one may still be lower.", "In r²SCAN+rVV10, a gap as narrow as this crystal's is often half the real one, or less."]}, "run_times": {"this_property": ["Our DFT code, r²SCAN+rVV10 single point with Bader charges (6 atoms, 243 k-points): 13 s on 4 vCPUs (AMD EPYC)."]}}